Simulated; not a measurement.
{"formula": "CaAu8Ga2", "space_group": "C2/m", "property": "Bader charges", "method": {"name": "r²SCAN, with Bader's analysis of the density", "program": "our DFT code", "known_error": "In our tests on over 100 crystals, our DFT code's and VASP's mean charges of an element differed by 0.01 e in the median, and by about 0.3 e at most, in perchlorates, where our DFT code's match a calculation with all the electrons."}, "notes": ["Sites are numbered by element in the order of the structure's list, and are given only where an element's atoms differ by 0.05 e or more.", "A Bader charge is not an oxidation state: in a salt it's usually smaller, and in an alloy it also counts how the atoms share the space.", "Our own script averages the atoms' charges, and gives any maximum of the density on a bond between two like atoms of a non-metal or metalloid to those atoms.", "Electrons between the atoms, as in an electride, count as an atom's unless the density has a maximum there.", "The values leave out spin–orbit coupling."], "caution": "The crystal's structure or ground state is in some doubt; see the notes after the results.", "values": {"mean_charges_e": {"Ca": 1.43, "Au": -0.36, "Ga": 0.73}, "charges_of_unlike_sites_e": {"Au1": -0.32, "Au2": -0.32, "Au3": -0.41, "Au4": -0.4}, "mean_basin_volumes_Å3": {"Ca": 12.6, "Au": 20.6, "Ga": 12.4}}, "structure": {"cell": {"a": 16.565, "b": 3.646, "c": 7.285, "beta": 113.07}, "sites": [["Ca", "2a", 0, 0, 0], ["Au", "4i", 0.0935, 0, 0.452], ["Au", "4i", 0.1747, 0, 0.9624], ["Au", "4i", 0.331, 0, 0.7308], ["Au", "4i", 0.4525, 0, 0.2802], ["Ga", "4i", 0.2967, 0, 0.322]], "relaxed_in": "r²SCAN", "starting_structure": "a calculated one from the Alexandria database"}, "ground_state": {"method": "r²SCAN", "program": "our DFT code", "energy_above_hull_meV_per_atom": 70, "magnetic_order": "none"}, "notes_on_the_results": {"notes": ["The remaining notes are on the crystal's structure and ground state.", "Started from a learned potential's guess instead, DFT relaxes the crystal into another form, with space group C2/m and 18.76 Å³ per atom, which is 35 meV per atom lower, and which the energy above the hull doesn't count."]}, "run_times": {"this_property": ["Our DFT code, r²SCAN single point with Bader charges (11 atoms, 450 k-points): 21 s on 16 vCPUs (Intel Xeon)."]}}